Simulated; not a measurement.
{"formula": "CuS", "space_group": "P6_3/mmc", "property": "cell", "units": {"volume": "Å³ per atom", "a": "Å", "c": "Å"}, "notes": ["The measured volume is a single paper's, mostly at room temperature, and other papers' can differ from it by 1 or 2%.", "A calculated cell leaves out zero-point and thermal expansion, unless its method names them.", "The starting structure is a measured one from the Crystallography Open Database, with 12 atoms in the primitive cell.", "A method without structure_from relaxed the crystal itself. Its time sums all of its runs on this crystal, with any search of magnetic orders. A method with structure_from starts from that ground state, whose runs its time leaves out, and so does one with relaxed_again_from, which then relaxes the crystal by its own method. Runs on elements and free atoms, which many crystals share, are mostly left out too. Machines differ, so like runs' times can differ severalfold. K-points are counted before symmetry."], "calculated": {"learned potentials": [{"method": "MACE-MPA-0 (a learned potential that was trained on PBE), at its own relaxed structure and not DFT's", "program": "UPET 0.3.1; MACE 0.3.16; ASE 3.30", "calculation": "a look by learned potentials", "values": {"volume": 17.13}, "vCPU_hours": 0.57, "longest_run": "The learned potentials MACE-MPA-0, PET-MAD, PET-OMat and PET-OMATPES, relaxation in each (32 atoms): 1.9 min on 4 vCPUs (AMD EPYC)", "time_is_shared_with": ["PET-MAD", "PET-OMATPES", "PET-OMat"]}, {"method": "PET-MAD (a learned potential that was trained on r²SCAN), at its own relaxed structure and not DFT's", "program": "UPET 0.3.1; MACE 0.3.16; ASE 3.30", "calculation": "a look by learned potentials", "values": {"volume": 16.79}, "vCPU_hours": 0.57, "longest_run": "The learned potentials MACE-MPA-0, PET-MAD, PET-OMat and PET-OMATPES, relaxation in each (32 atoms): 1.9 min on 4 vCPUs (AMD EPYC)", "time_is_shared_with": ["PET-OMATPES", "PET-OMat", "MACE-MPA-0"]}, {"method": "PET-OMat (a learned potential that was trained on PBE), at its own relaxed structure and not DFT's", "program": "UPET 0.3.1; MACE 0.3.16; ASE 3.30", "calculation": "a look by learned potentials", "values": {"volume": 17.1}, "vCPU_hours": 0.57, "longest_run": "The learned potentials MACE-MPA-0, PET-MAD, PET-OMat and PET-OMATPES, relaxation in each (32 atoms): 1.9 min on 4 vCPUs (AMD EPYC)", "time_is_shared_with": ["PET-MAD", "PET-OMATPES", "MACE-MPA-0"]}, {"method": "PET-OMATPES (a learned potential that was trained on r²SCAN), at its own relaxed structure and not DFT's", "program": "UPET 0.3.1; MACE 0.3.16; ASE 3.30", "calculation": "a look by learned potentials", "values": {"volume": 16.72}, "vCPU_hours": 0.57, "longest_run": "The learned potentials MACE-MPA-0, PET-MAD, PET-OMat and PET-OMATPES, relaxation in each (32 atoms): 1.9 min on 4 vCPUs (AMD EPYC)", "time_is_shared_with": ["PET-MAD", "PET-OMat", "MACE-MPA-0"]}], "the local density approximation": [{"method": "LDA", "program": "our DFT code", "values": {"volume": 15.79, "a": 3.697, "c": 16.009}, "vCPU_hours": 0.11, "longest_run": "Our DFT code, LDA relaxation (12 atoms, 300 k-points, 7 steps): 26 s on 4 vCPUs (AMD EPYC)"}], "GGAs": [{"method": "AM05", "program": "VASP 6.6.1", "values": {"volume": 16.43, "a": 3.745, "c": 16.232}}, {"method": "BLYP", "program": "our DFT code", "values": {"volume": 18.5, "a": 3.886, "c": 16.974}, "vCPU_hours": 0.13, "longest_run": "Our DFT code, BLYP relaxation (12 atoms, 300 k-points, 6 steps): 47 s on 4 vCPUs (AMD EPYC)"}, {"method": "PBE", "program": "VASP 6.6.1", "values": {"volume": 17.28, "a": 3.806, "c": 16.527}}, {"method": "PBE", "program": "our DFT code", "values": {"volume": 17.24, "a": 3.805, "c": 16.5}, "vCPU_hours": 0.11, "longest_run": "Our DFT code, PBE relaxation (12 atoms, 300 k-points, 6 steps): 34 s on 4 vCPUs (AMD EPYC)"}, {"method": "PBEsol", "program": "our DFT code", "values": {"volume": 16.32, "a": 3.739, "c": 16.178}, "vCPU_hours": 0.12, "longest_run": "Our DFT code, PBEsol relaxation (12 atoms, 300 k-points, 5 steps): 41 s on 4 vCPUs (Intel Xeon)"}, {"method": "PBEsol", "program": "VASP 6.6.1", "values": {"volume": 16.38, "a": 3.743, "c": 16.206}}, {"method": "revPBE", "program": "our DFT code", "values": {"volume": 17.73, "a": 3.84, "c": 16.665}, "vCPU_hours": 0.12, "longest_run": "Our DFT code, revPBE relaxation (12 atoms, 300 k-points, 6 steps): 26 s on 4 vCPUs (AMD EPYC)"}, {"method": "RPBE", "program": "our DFT code", "values": {"volume": 17.93, "a": 3.853, "c": 16.732}, "vCPU_hours": 0.11, "longest_run": "Our DFT code, RPBE relaxation (12 atoms, 300 k-points, 6 steps): 27 s on 4 vCPUs (AMD EPYC)"}], "GGAs with dispersion forces": [{"method": "BEEF-vdW", "program": "VASP 6.6.1", "values": {"volume": 17.77, "a": 3.843, "c": 16.678}}, {"method": "optB86b-vdW", "program": "VASP 6.6.1", "values": {"volume": 16.92, "a": 3.784, "c": 16.373}}, {"method": "optB88-vdW", "program": "VASP 6.6.1", "values": {"volume": 17.33, "a": 3.812, "c": 16.526}}, {"method": "PBE+D3", "program": "our DFT code", "values": {"volume": 16.48, "a": 3.753, "c": 16.215}, "vCPU_hours": 0.11, "longest_run": "Our DFT code, PBE+D3 relaxation (12 atoms, 300 k-points, 5 steps): 29 s on 4 vCPUs (AMD EPYC)"}, {"method": "rev-vdW-DF2", "program": "VASP 6.6.1", "values": {"volume": 17.0, "a": 3.789, "c": 16.405}}, {"method": "revPBE+D3", "program": "our DFT code", "values": {"volume": 16.16, "a": 3.732, "c": 16.081}, "vCPU_hours": 0.14, "longest_run": "Our DFT code, revPBE+D3 relaxation (12 atoms, 300 k-points, 7 steps): 52 s on 4 vCPUs (AMD EPYC)"}, {"method": "rVV10", "program": "VASP 6.6.1", "values": {"volume": 17.57, "a": 3.826, "c": 16.632}}, {"method": "vdW-DF-cx", "program": "VASP 6.6.1", "values": {"volume": 16.62, "a": 3.763, "c": 16.264}}, {"method": "vdW-DF2", "program": "VASP 6.6.1", "values": {"volume": 19.14, "a": 3.932, "c": 17.154}}, {"method": "vdW-DF3-opt2", "program": "VASP 6.6.1", "values": {"volume": 16.9, "a": 3.782, "c": 16.372}}], "meta-GGAs": [{"method": "LAK", "program": "VASP 6.6.1", "values": {"volume": 17.83, "a": 3.846, "c": 16.699}}, {"method": "MS2", "program": "VASP 6.6.1", "values": {"volume": 16.78, "a": 3.777, "c": 16.303}}, {"method": "OFR2", "program": "VASP 6.6.1", "values": {"volume": 16.55, "a": 3.755, "c": 16.263}}, {"method": "revTPSS", "program": "VASP 6.6.1", "values": {"volume": 16.72, "a": 3.774, "c": 16.274}}, {"method": "r²SCAN", "program": "our DFT code", "values": {"volume": 16.77, "a": 3.771, "c": 16.34}, "vCPU_hours": 0.18, "longest_run": "Our DFT code, r²SCAN single point (12 atoms, 72 k-points, spin-polarised): 29 s on 4 vCPUs (AMD EPYC)"}, {"method": "r²SCAN", "program": "VASP 6.6.1", "values": {"volume": 16.77, "a": 3.77, "c": 16.352}}, {"method": "r²SCAN", "program": "ABINIT 10.8.3", "values": {"volume": 16.84, "a": 3.775, "c": 16.375}}, {"method": "r²SCAN+D3", "program": "our DFT code", "values": {"volume": 16.45, "a": 3.749, "c": 16.217}, "vCPU_hours": 0.2, "longest_run": "Our DFT code, r²SCAN+D3 single point (12 atoms, 72 k-points, spin-polarised): 28 s on 4 vCPUs (AMD EPYC)"}, {"method": "r²SCAN+D4", "program": "our DFT code", "values": {"volume": 16.54, "a": 3.755, "c": 16.252}, "vCPU_hours": 0.23, "longest_run": "Our DFT code, r²SCAN+D4 single point (12 atoms, 300 k-points, spin-polarised, light settings): 53 s on 4 vCPUs (Intel Xeon)"}, {"method": "r²SCAN+rVV10", "program": "our DFT code", "values": {"volume": 16.55, "a": 3.756, "c": 16.255}, "vCPU_hours": 0.28, "longest_run": "Our DFT code, r²SCAN+rVV10 single point (12 atoms, 72 k-points, spin-polarised): 25 s on 4 vCPUs (AMD EPYC)"}, {"method": "r²SCAN-L", "program": "VASP 6.6.1", "values": {"volume": 17.04, "a": 3.793, "c": 16.413}}, {"method": "SCAN", "program": "VASP 6.6.1", "values": {"volume": 16.66, "a": 3.76, "c": 16.33}}], "hybrid functionals": [{"method": "B3LYP", "program": "our DFT code", "values": {"volume": 18.17, "a": 3.869, "c": 16.821}, "vCPU_hours": 3.5, "longest_run": "Our DFT code, B3LYP relaxation (12 atoms, 98 k-points, 8 steps): 5.0 min on 16 vCPUs (AMD EPYC)"}, {"method": "HSE06", "program": "our DFT code", "values": {"volume": 17.19, "a": 3.808, "c": 16.43}, "vCPU_hours": 24, "longest_run": "Our DFT code, HSE06 relaxation (12 atoms, 98 k-points, spin-polarised, 6 steps): 14 min on 16 vCPUs (Intel Xeon)"}, {"method": "HSE06+D3", "program": "our DFT code", "values": {"volume": 16.36, "a": 3.751, "c": 16.115}, "vCPU_hours": 22, "longest_run": "Our DFT code, HSE06+D3 relaxation (12 atoms, 98 k-points, spin-polarised, 7 steps): 9.4 min on 16 vCPUs (AMD EPYC)"}, {"method": "HSEsol", "program": "our DFT code", "values": {"volume": 16.51, "a": 3.758, "c": 16.198}, "vCPU_hours": 24, "longest_run": "Our DFT code, HSEsol single point (12 atoms, 300 k-points, spin-polarised): 8.9 min on 32 vCPUs (Intel Xeon)"}, {"method": "PBE0", "program": "our DFT code", "values": {"volume": 17.15, "a": 3.803, "c": 16.422}, "vCPU_hours": 3.5, "longest_run": "Our DFT code, PBE0 single point (12 atoms, 98 k-points, spin-polarised): 4.4 min on 16 vCPUs (Intel Xeon)"}, {"method": "r²SCAN0", "program": "our DFT code", "values": {"volume": 16.91, "a": 3.786, "c": 16.348}, "vCPU_hours": 2.8, "longest_run": "Our DFT code, r²SCAN0 relaxation (12 atoms, 98 k-points, 5 steps): 3.4 min on 16 vCPUs (AMD EPYC)"}, {"method": "r²SCANh", "program": "our DFT code", "values": {"volume": 16.81, "a": 3.776, "c": 16.334}, "vCPU_hours": 2.8, "longest_run": "Our DFT code, r²SCANh relaxation (12 atoms, 98 k-points, 4 steps): 2.5 min on 16 vCPUs (AMD EPYC)"}]}}